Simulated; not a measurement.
{"formula": "Re2OCl8", "space_group": "C2/m", "property": "refractive index and optical absorption", "method": {"name": "r²SCAN+rVV10 by independent particles, moved to HSE06's gap, without excitons, local fields, phonons or spin–orbit coupling", "program": "dft", "known_error": "We have no test on magnets, and in our tests on 54 other crystals with direct gaps over 1.2 eV, it missed the refractive index measured below the gap by 3% on average."}, "notes": ["Spin–orbit coupling, which is left out, may change the gap and this spectrum.", "The onsets share the error of HSE06's gap. In our one test on a magnet of a 4d or 5d metal HSE06's gap was about 2 eV wider than the measured one, and in 44 magnetic insulators of 3d metals it missed by 0.7 eV on average.", "The remaining notes are on the crystal's structure and ground state.", "Without a U, the gap in r²SCAN+rVV10 of a compound with moments on an open d shell can be several times too narrow.", "The magnetic orders were compared without spin–orbit coupling, which is strong on Re, and can change which is lowest.", "r²SCAN+rVV10 can choose the wrong magnetic order, or give one to a crystal that really has none."], "caution": "Some of these results are doubtful; see the notes after them.", "structure": {"cell": {"a": 10.763, "b": 7.924, "c": 6.523, "beta": 97.02}, "sites": [["Re", "4i", 0.08, 0, 0.2617], ["O", "2a", 0, 0, 0], ["Cl", "4i", 0.1348, 0, 0.6324], ["Cl", "4i", 0.2803, 0, 0.2017], ["Cl", "8j", 0.0785, 0.2892, 0.2783]], "relaxed_in": "r²SCAN+rVV10", "starting_structure": "a calculated one from the Alexandria database"}, "values": {"refractive_index_at_long_wavelengths": 2.48, "electronic_permittivity": 6.24, "refractive_index_at_589_nm": 2.19, "refractive_index_at_589_nm_by_polarisation": {"at 23° from c": 1.47, "at 16° from a": 2.5, "along b": 2.6}, "birefringence_at_long_wavelengths": 0.669, "birefringence_at_589_nm": 1.131, "abbe_number": null, "onset_of_direct_absorption_at_1_per_μm_eV": 1.23, "onset_above_band_gap_eV": 0.03, "onset_of_direct_absorption_at_10_per_μm_eV": 1.83, "direct_absorption_at_589_nm_per_μm": 26, "efficiency_of_an_ideal_solar_cell_0.5_μm_thick_by_direct_absorption_percent": 31.4}, "ground_state": {"method": "r²SCAN+rVV10", "program": "dft", "energy_above_hull_meV_per_atom": 25, "magnetic_order": "antiferromagnetic"}, "notes_on_the_results": {"notes": ["Every transition is moved up by 0.75 eV, which makes the least direct gap 1.21 eV, as in HSE06. That is also its band gap, to within 0.02 eV.", "The transition across r²SCAN+rVV10's least direct gap is forbidden or nearly so: its Kane energy 2|p|²/m is under 0.01 eV. The first transition at that point whose mean Kane energy is 1 eV or more lies 2.61 eV higher.", "Some polarisation reaches 1 per μm at 1.21 eV, and at 1.33 eV all of them do, a spread of 0.12 eV. The first polarisation lies along b and the last at 7° from c, 90° apart.", "Up to 8 eV, the mean ε₂, smoothed by 0.1 eV, has 6 peaks, of which the lowest in energy and the most prominent are 8.4 at 2.0 eV, 6.1 at 3.7 eV, 3.8 at 7.5 eV and 4.0 at 8.0 eV.", "Light of 589 nm lies above the direct gap, so the index there is the real part of a complex one, which we haven't tested and which can change fast with the wavelength. The mean index doesn't rise from 656 nm to 486, where it is 3.21 and 2.13, so it has no Abbe number.", "The mean indices, the absorption, its onsets and the efficiency are from n and k averaged over the three principal polarisations, whose permittivities are the eigenvalues of the complex tensor. The electronic permittivity is the mean of those eigenvalues in the static limit, and so needn't be the mean index squared. At 589 nm the three polarisations have indices of 1.51, 2.44 and 2.60, and coefficients 4πk/λ of 75, 2.0 and 0.01 per μm. The principal polarisations aren't all linear here, so their indices differ from those of linear ones, which give the birefringence. The onsets that are given for single polarisations are for linear ones, which needn't be these. Where the polarisations differ much, a real film or powder can be far from their mean, depending on its grains' size and orientation. Strong transitions at lower photon energies push at least one polarisation's ε₁ near or below zero there. Local fields and those transitions' lifetimes would move and weaken that resonance, so the values at this wavelength are only rough.", "Sunlight (AM1.5G) offers 39.8 mA/cm² above the band gap of 1.20 eV, of which a film 500 nm thick on a mirror, with no reflection at its front, absorbs 37.6. With only the radiative loss of a perfect absorber with that gap, a film's efficiency would be 31.4%. That is as uncertain as the absorption near the edge.", "The shift exceeds the gap that it corrects, so the strength of the absorption near the edge is uncertain. Where that absorption is strong, the index is uncertain too, even at long wavelengths. In a magnet one shift for all transitions is crude, and those within an ion's own shell, which colour many such crystals, are missing. Local fields would lower the index and the absorption most for light polarised perpendicular to its chains. If p, d or f levels of Re form a band edge, spin–orbit coupling mixes them, which can brighten a weak or forbidden transition, though not one that parity forbids, and can shrink the spread between polarisations."]}, "run_times": {"this_property": ["HSE06 single point with band energies (22 atoms, 18 k-points, bands at 6 k-points, spin-polarised): 99 s on 16 vCPUs (Intel Xeon).", "r²SCAN+rVV10 single point with independent-particle optics (22 atoms, 192 k-points, 96-point k-mesh for the optics, 213 bands, k·p interpolation between the k-points, spin-polarised): 3.5 min on 16 vCPUs (Intel Xeon).", "r²SCAN+rVV10 single point with independent-particle optics (22 atoms, 192 k-points, 1 k-point for the optics, 48 empty bands, spin-polarised): 90 s on 16 vCPUs (Intel Xeon).", "Together these used 1.8 vCPU-hours."]}}